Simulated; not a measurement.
{"formula": "MgHgTe2", "space_group": "Pmn2_1", "property": "large polarons", "method": {"name": "r²SCAN+rVV10, by Fröhlich's model and Feynman's solution of it, from the band masses, the Born charges and the vibrations at Γ, with the response to a field in r²SCAN", "program": "dft", "known_error": "In our tests on six simple semiconductors and halides, the electrons' coupling lay within 20% of the value that follows from measurements in five (listed by Devreese, arXiv:cond-mat/0004497) and was half of it in CuCl (whose measured phonon we took from memory), and holes, edges of d or f bands and compounds of Pb, Bi or Po weren't tested."}, "notes": ["Spin–orbit coupling is left out. Where an edge is made of the levels of Hg or Te, other than s levels, it can change that carrier's mass severalfold, and the other values change with the mass.", "Masses are in electron masses, at the polar phonons' energy from each band edge, and α is the Fröhlich coupling. The model leaves out short-range forces, which can trap a carrier whatever its α.", "Here k is in the reciprocal vectors of the cell that is given.", "The remaining notes are on the crystal's structure and ground state.", "Without spin–orbit coupling, a narrow gap in r²SCAN+rVV10 of a compound of Sb, Te, Hg or Tl can be too wide as well as too narrow.", "With spin–orbit coupling a gap in r²SCAN+rVV10 is usually too narrow, so it needn't be nearer the real one than the gap without."], "caution": "Some of these results are doubtful; see the notes after them.", "structure": {"cell": {"a": 4.598, "b": 9.135, "c": 6.483}, "sites": [["Mg", "2a", 0, 0.1231, 0], ["Hg", "2a", 0, 0.6255, 0.0043], ["Te", "2a", 0, 0.3714, 0.2505], ["Te", "2a", 0, 0.8793, 0.2586]], "relaxed_in": "r²SCAN+rVV10", "starting_structure": "a calculated one from the Alexandria database"}, "values": {"electron_frohlich_coupling": null, "electron_polaron_binding_meV": null, "electron_polaron_mass_m_e": null, "hole_frohlich_coupling": null, "hole_polaron_binding_meV": null, "hole_polaron_mass_m_e": null, "mean_longitudinal_polar_phonon_meV": null}, "ground_state": {"method": "r²SCAN+rVV10", "program": "dft", "energy_above_hull_meV_per_atom": 12, "magnetic_order": "none"}, "notes_on_the_results": {"notes": ["A polar vibration is so soft that the coupling depends on small errors in the forces. The lowest polar one lies at 24 cm⁻¹, and its kinetic energy is 70% Hg and 27% Te. Adding (2.5 meV)² to the square of each vibration's energy changes the coupling by more than our limit of 8%.", "ε∞ is 7.84 and ε₀ is 12.7, and 1/ε∞ − 1/ε₀, as a mean over directions, is 0.0489. The longitudinal polar modes that screen most lie between 4 and 34 meV. One mean stands for them only roughly. Of all this, only ε∞ counts as a value.", "Electrons, at Γ: the conductivity mass is 0.11, and α uses ⟨√m⟩² = 0.11. Summed over the polar modes, α is 0.51, and with a mean phonon of 16 meV the length √(ħ/2mω) is 47.2 Å. The polaron is bound by 8.0 meV, and its mass is 0.12. None of these numbers for the electrons counts as a value, since they rest on that soft vibration.", "Holes, at the zone-boundary point k = (0, 0.5, 0): the conductivity mass is 0.43, and α uses ⟨√m⟩² = 0.66. Summed over the polar modes, α is 1.22, and with a mean phonon of 16 meV the length √(ħ/2mω) is 18.8 Å. The polaron is bound by 20.2 meV, and its mass is 0.61. With the band's anisotropy, the coupling is taken to add to the polaron's mass as α = 1.89 would in a round band. By direction and band, the masses run from about 0.17 to 6.2 or more, so one mass stands for them only roughly. None of these numbers for the holes counts as a value, since they rest on that soft vibration.", "The lowest vibration at Γ, at 19 cm⁻¹, is too near zero to tell whether the crystal would distort.", "With so narrow a calculated gap, ε∞ and a light band's mass can be far off, and the polarons' values with them."]}, "run_times": {"this_property": ["r²SCAN+rVV10 finite-difference Γ-point phonons with their ground state (8 atoms, 90 k-points): 81 s on 16 vCPUs (AMD EPYC).", "r²SCAN DFPT permittivity and Born charges with their ground state (8 atoms, 90 k-points, further k-points of its own for the field's response): 69 s on 16 vCPUs (AMD EPYC).", "r²SCAN+rVV10 single point with band energies, 2 runs (8 atoms, 90 k-points, bands at 56 k-points): 11 to 12 s each on 16 vCPUs (AMD EPYC).", "r²SCAN+rVV10 single point with band energies, 3 runs (8 atoms, 90 k-points, bands at 6 k-points): 14 to 16 s each on 4 vCPUs (AMD EPYC), summing to 44 s.", "Together these used 49 vCPU-minutes."]}}